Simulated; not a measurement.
{"formula": "Sc4GeCSb", "space_group": "Cmcm", "property": "optical response and colour of a metal", "method": {"name": "r²SCAN", "program": "dft", "known_error": "In our tests on 21 metals, its reflectance near 633 nm missed the measured one by 4 percentage points in the median, but by 19 to 28 in copper, TiN and AuAl₂, and in an earlier test by 38 in VN."}, "notes": ["The spectrum is that of independent particles, without local fields or spin–orbit coupling. The free electrons' damping isn't calculated, but taken as 0.1 eV. The transitions between bands are smeared by 0.1 eV, and their lifetimes, which would smooth peaks and dips, are left out.", "A reflectance is a flat surface's at normal incidence, and the colour is that of its mirror reflection in daylight. They and ε are means over polarisations. The film is free-standing and has that mean ε, and the sunlight is AM1.5G. The sphere is far smaller than the wavelength, and a value for a range is a mean over photon energy. The dip is the lowest clear local minimum from 390 to 750 nm, and its place is only rough.", "The lowest plasmon is taken as the first energy at which ε₁ rises through zero with an ε₂ under 2, or under 5 if that zero is sharp. The strongest peak of energy loss can lie far higher. Over 8 eV ε₁ often grazes zero, so the plasmon can be many eV wide, and another zero could have counted. Its energy hasn't been tested against measurement."], "values": {"unscreened_plasma_energy_of_free_electrons_eV": 2.19, "least_unscreened_plasma_energy_over_polarisations_eV": 2.1, "polarisation_of_plasmon_and_onset": "none, as they are those of the mean ε", "lowest_plasmon_eV": 15.7, "interband_onset_eV": null, "reflectance_percent": {"450 nm": 40, "550 nm": 44, "633 nm": 43, "650 nm": 42}, "permittivity_at_633_nm": {"ε1": 9.7, "ε2": 14}, "dip_in_reflectance": {"wavelength_nm": 740, "reflectance_percent": 39}, "interband_ε2": {"0.5 eV": 19, "0.75 eV": 19, "1 eV": 21, "1.25 eV": 14, "1.5 eV": 13, "2 eV": 15, "3 eV": 13, "5 eV": 8.3}, "colour_CIELAB": {"L*": 72, "a*": -1, "b*": 3, "C*": 4}, "sunlight_absorbed_by_an_opaque_piece_percent": 56, "daylight_through_a_10_nm_film_percent": 30, "width_of_hyperbolic_range_eV": 0.0, "absorption_of_a_small_sphere_in_water_um2_per_um3": {"400 to 700 nm": 13, "700 to 1350 nm": 6.2}, "mean_interband_ε2_from_800_to_2500_nm": 17}, "structure": {"cell": {"a": 6.213, "b": 14.466, "c": 6.222}, "sites": [["Sc", "4c", 0, 0.0873, 0.25], ["Sc", "4c", 0, 0.4038, 0.25], ["Sc", "8d", 0.25, 0.25, 0], ["Ge", "4c", 0, 0.8886, 0.25], ["C", "4c", 0, 0.2468, 0.25], ["Sb", "4c", 0, 0.604, 0.25]], "relaxed_in": "r²SCAN", "starting_structure": "a calculated one from the Alexandria database"}, "ground_state": {"method": "r²SCAN", "program": "dft", "energy_above_hull_meV_per_atom": 9, "magnetic_order": "none"}, "notes_on_the_results": {"notes": ["The free electrons' plasma energy is 2.19 eV (2.1 along a, 2.2 along b and 2.3 along c). The mean ε₁ first rises through zero at 0.56 eV, but with an ε₂ of 19 that is too damped to count as a plasmon. The lowest zero that is sharp, or has little loss, is the plasmon at 15.70 eV.", "Up to 8 eV, the mean ε₂ of the transitions between bands has a local peak of 15 at 2.2 eV. It is already over 1 at 0.3 eV, the lowest energy that is looked at, so no onset is given. A clear window, in which it stays under 1 just above the plasmon, is looked for only where the plasmon lies under 5 eV.", "The absorption of a small sphere of it in water has no strong, clear peak between 0.5 and 5 eV, but rises to 59 μm² per μm³ by 5 eV. The sphere's plasmon needs ε₁ near −3.5 and a small ε₂.", "From 4.23 eV to 5.67 eV, ε₁ is negative for one polarisation and positive for another. But to count as hyperbolic it has to be larger in size than ε₂ in both, and no such range is 0.05 eV wide. Within that stretch it comes nearest at 4.54 eV, where ε is −1.7 + 11i along a, 2.3 + 7.7i along b and −2.7 + 9.3i along c."]}, "run_times": {"this_property": ["r²SCAN single point with independent-particle optics (14 atoms, 200 k-points, 100-point k-mesh for the optics, 200 bands, k·p interpolation between the k-points): 2.0 min on 4 vCPUs (AMD EPYC)."]}}